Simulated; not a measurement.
{"formula": "Sr2ZnS3", "space_group": "Pnma", "property": "Seebeck coefficient against doping and temperature", "of": {"carriers": "holes"}, "method": {"name": "Boltzmann equation at a constant relaxation time, on HSE06's bands with spin–orbit coupling, as our own script fitted them to its levels and r²SCAN's", "program": "The DFT code and BoltzTraP2 26.3.1", "known_error": "In our only tests with gaps over 1 eV in r²SCAN, on three oxides and TiCoSb, whose gaps reach 2.2 eV, it fell short of all 14 measured coefficients, typically by a third. Our checks add no k-points between the lines that a note describes, so a value can occasionally be off by several times what they show, above all where many bands cross near an edge, as in a supercell."}, "notes": ["Each mass is that of one parabolic band with as many holes and the same conductivity or Seebeck coefficient.", "The values without an axis are for grains of all orientations side by side.", "While one sign of carrier conducts, the coefficient depends on how the relaxation time changes with energy, and not on its length. The second set of values has scattering in proportion to the density of states, which in doped crystals missed measurements by more, nearly always falling short, and sometimes had the wrong sign.", "The highest power factor is sought among the dopings of 10¹⁷ to 10²¹ per cm³ that give the coefficient the carriers' own sign, and leave the Fermi level within 0.5 eV of the gap.", "Doping only moves the Fermi level in the static crystal's bands, which is crude at 10²¹ per cm³. Phonon drag and polarons are left out, and whether the crystal can be so doped or so heated isn't calculated.", "The remaining notes are on the crystal's structure and ground state.", "The gap in r²SCAN is typically 20 to 30% too narrow, by our tests."], "values": {"net_doping_per_cm3": [1e+18, 1e+19, 1e+20, 1e+21], "seebeck_coefficient_microvolt_per_K": {"300 K": [558, 364, 194, 48], "600 K": [668, 470, 276, 101], "900 K": [724, 526, 329, 148]}, "seebeck_coefficient_with_scattering_by_density_of_states_microvolt_per_K": {"300 K": [450, 257, 98, 12], "600 K": [577, 380, 192, 46], "900 K": [646, 448, 253, 83]}, "seebeck_coefficient_by_axis_microvolt_per_K": {"a": {"300 K": [571, 376, 200, 30], "600 K": [657, 459, 263, 71], "900 K": [700, 502, 304, 113]}, "b": {"300 K": [593, 398, 224, 92], "600 K": [720, 522, 328, 150], "900 K": [776, 577, 380, 192]}, "c": {"300 K": [534, 340, 174, null], "600 K": [643, 445, 252, null], "900 K": [null, null, null, null]}}, "conductivity_over_relaxation_time_1e18_per_ohm_m_s": {"300 K": [0.022, 0.22, 2.0, 14], "600 K": [0.016, 0.16, 1.5, 11], "900 K": [0.012, 0.12, 1.2, 9.3]}, "conductivity_over_relaxation_time_by_axis_1e18_per_ohm_m_s": {"a": {"300 K": [0.025, 0.24, 2.4, 16], "600 K": [0.018, 0.18, 1.7, 11], "900 K": [0.012, 0.12, 1.2, 8.5]}, "b": {"300 K": [0.012, 0.12, 1.2, 13], "600 K": [0.012, 0.12, 1.2, 12], "900 K": [0.012, 0.12, 1.2, 11]}, "c": {"300 K": [0.031, 0.3, 2.5, null], "600 K": [0.018, 0.18, 1.7, null], "900 K": [null, null, null, null]}}, "fermi_level_below_the_valence_band_top_eV": {"300 K": [-0.09, -0.03, 0.04, 0.16], "600 K": [-0.27, -0.15, -0.02, 0.14], "900 K": [-0.47, -0.29, -0.11, 0.1]}, "conductivity_mass_in_electron_masses": {"300 K": [1.3, 1.3, 1.4, 2.0], "600 K": [1.8, 1.8, 1.8, 2.5], "900 K": [2.4, 2.4, 2.4, 3.0]}, "seebeck_mass_in_electron_masses": {"300 K": [1.7, 1.7, 2.0, 1.6], "600 K": [1.9, 1.9, 2.0, 1.8], "900 K": [2.0, 2.0, 2.0, 2.0]}, "highest_power_factor_over_relaxation_time_1e10_W_per_m_K2_s": {"300 K": 9.0, "600 K": 15, "900 K": 21}, "doping_at_that_power_factor_per_cm3": {"300 K": 3e+20, "600 K": 4e+20, "900 K": 7e+20}, "seebeck_coefficient_at_that_power_factor_microvolt_per_K": {"300 K": 135, "600 K": 176, "900 K": 178}, "gap_of_these_bands_eV": 3.36}, "structure": {"cell": {"a": 8.481, "b": 4.072, "c": 16.438}, "sites": [["Sr", "4c", 0.0804, 0.25, 0.2149], ["Sr", "4c", 0.2424, 0.25, 0.9579], ["Zn", "4c", 0.128, 0.25, 0.6338], ["S", "4c", 0.0061, 0.25, 0.4006], ["S", "4c", 0.1812, 0.25, 0.7737], ["S", "4c", 0.3737, 0.25, 0.5719]], "relaxed_in": "r²SCAN", "starting_structure": "a calculated one from the Materials Project"}, "ground_state": {"method": "r²SCAN", "program": "dft", "energy_above_hull_meV_per_atom": 36, "magnetic_order": "none"}, "notes_on_the_results": {"notes": ["The bands are r²SCAN's, corrected by a fit to HSE06's own levels at 35 k-points. Near the edges the fit misses a point that is left out of it by about 2 meV, on average.", "The bands have a gap of 3.36 eV, against a gap of 2.78 eV in r²SCAN with spin–orbit coupling.", "The sums count the calculated bands' states within 1.2 eV of the band edges, with BoltzTraP2's limit on the Fermi function's argument (fd._FD_XMAX) set to 60. For the second set, our script finds the mean squared velocity at each energy in bins of 0.005 meV, on up to eight randomly shifted k-meshes.", "BoltzTraP2 interpolated the bands from 324 k-points that symmetry leaves distinct, and misses further points near the edges by about 3 meV. The crystal's lattice planes lie up to 16.4 Å apart, so each k-point near a band edge was put on a line of 16 across the zone, at right angles to those planes. As a check, the sums were repeated with lines of half as many, and with a Fourier series that is smoother from one line to the next, each time with other random shifts. That changes the given tables of Seebeck coefficients and conductivities by 4% or less, with a coefficient's size taken as at least 86 μV/K and at most 500. Any that it changes by over 5%, or doesn't give, is null, as is an axis's coefficient wherever its conductivity is. So is any mass or power factor that rests on one, or itself changes by over 10%, or whose best doping isn't settled."]}, "run_times": {"this_property": ["r²SCAN+SOC single point with band energies, 5 runs (24 atoms, 16 k-points): from 29 s (bands at 5 k-points) to 1.8 min (bands at 53 k-points) on 16 vCPUs (Intel Xeon), summing to 4.8 min.", "Gaussian-process model of a hybrid's correction to the bands, 3 runs: 1 to 2 s each on 4 vCPUs (AMD EPYC), summing to 4 s.", "HSE06+SOC single point with band energies, 4 runs (24 atoms, 8 k-points, light settings): from 3.4 min (bands at 6 k-points) to 5.5 min (bands at 9 k-points) on 32 vCPUs (Intel Xeon), summing to 17 min.", "r²SCAN+SOC single point with band energies, 4 runs (24 atoms, 16 k-points): from 65 s (bands at 58 k-points) to 2.0 min (bands at 59 k-points) on 16 vCPUs (Intel Xeon), summing to 6.8 min.", "BoltzTraP2, band interpolation and Boltzmann transport, 3 runs (24 atoms, 24 bands): from 25 s (174 irreducible k-points) to 44 s (324 irreducible k-points) on 4 vCPUs (AMD EPYC), summing to 1.7 min.", "Together these used 12 vCPU-hours."]}}